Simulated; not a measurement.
{"formula": "Sr2Pd6In", "space_group": "C2/m", "property": "plasma frequency and Fermi velocity", "method": {"name": "r²SCAN", "program": "The DFT code and BoltzTraP2 26.3.1", "known_error": "In our tests on 28 metals, its plasma frequencies missed the measured ones by 13% in the median and were mostly too high, most of all in the magnets Fe and FeSn, at 1.7 and 2.6 times the measured."}, "notes": ["BoltzTraP2 interpolated the bands from 826 irreducible k-points. The sums over the Fermi surface are at 300 K, without spin–orbit coupling. The plasma frequency is Drude's, unscreened. All electrons are taken to have one mean free path λ, which isn't calculated. Correlations that make electrons heavier are left out."], "structure": {"cell": {"a": 10.022, "b": 5.816, "c": 6.441, "beta": 104.36}, "sites": [["Sr", "4i", 0.3601, 0, 0.171], ["Pd", "4i", 0.1159, 0, 0.6718], ["Pd", "8j", 0.1395, 0.2608, 0.326], ["In", "2a", 0, 0, 0]], "relaxed_in": "r²SCAN", "starting_structure": "a calculated one from the Alexandria database"}, "values": {"plasma_frequency_eV": 3.29, "rms_fermi_velocity_1e5_m_per_s": 5.04, "resistivity_times_mean_free_path_1e-16_ohm_m2": 24.8, "lowest_plasma_frequency_eV": 3.02, "highest_plasma_frequency_eV": 3.73, "resistivity_times_mean_free_path_along_best_axis_1e-16_ohm_m2": 20.0, "resistivity_times_mean_free_path_along_worst_axis_1e-16_ohm_m2": 28.4}, "ground_state": {"method": "r²SCAN", "program": "dft", "energy_above_hull_meV_per_atom": 61, "magnetic_order": "none"}, "notes_on_the_results": {"notes": ["The plasma frequency is 3.73 eV along [101], 3.06 along b and 3.02 at 21° from c, with a root mean square of 3.29. On their own k-mesh, these sums have 0.33 states per eV and atom at the Fermi level.", "The resistivity times λ is 20.0 × 10⁻¹⁶ Ω m² at 3° from [101], 28.0 at 22° from [10−1] and 28.4 along b, with a harmonic mean of 24.8."]}, "run_times": {"this_property": ["r²SCAN single point with band energies, 5 runs (9 atoms, 240 k-points): from 9 s (bands at 114 k-points) to 24 s (bands at 826 k-points) on 16 vCPUs (AMD EPYC), summing to 94 s.", "BoltzTraP2, band interpolation and Boltzmann transport, 3 runs (9 atoms, 6 bands): from 5 s (114 irreducible k-points) to 6 s (826 irreducible k-points) on 4 vCPUs (AMD EPYC), summing to 17 s.", "Together these used 26 vCPU-minutes."]}}